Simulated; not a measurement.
{"formula": "Ag4SeF3", "space_group": "I4/mmm", "property": "optical response and colour of a metal", "method": {"name": "r²SCAN", "program": "dft", "known_error": "In our tests on 21 metals, its reflectance near 633 nm missed the measured one by 4 percentage points in the median, but by 19 to 28 in copper, TiN and AuAl₂, and in an earlier test by 38 in VN."}, "notes": ["The spectrum is that of independent particles, without local fields or spin–orbit coupling. The free electrons' damping isn't calculated, but taken as 0.1 eV. The transitions between bands are smeared by 0.1 eV, and their lifetimes, which would smooth peaks and dips, are left out.", "A reflectance is a flat surface's at normal incidence, and the colour is that of its mirror reflection in daylight. They and ε are means over polarisations. The film is free-standing and has that mean ε, and the sunlight is AM1.5G. The sphere is far smaller than the wavelength, and a value for a range is a mean over photon energy. The dip is the lowest clear local minimum from 390 to 750 nm, and its place is only rough.", "r²SCAN puts the filled d bands of Ag too high, so any transitions from them begin too low, in a true metal by some tenths of an eV.", "The lowest plasmon is taken as the first energy at which ε₁ rises through zero with an ε₂ under 2, or under 5 if that zero is sharp. The strongest peak of energy loss can lie far higher."], "structure": {"cell": {"a": 5.141, "c": 9.778}, "sites": [["Ag", "4c", 0, 0.5, 0], ["Ag", "4e", 0, 0, 0.2647], ["Se", "2a", 0, 0, 0], ["F", "2b", 0, 0, 0.5], ["F", "4d", 0, 0.5, 0.25]], "relaxed_in": "r²SCAN", "starting_structure": "a calculated one from the Alexandria database"}, "values": {"unscreened_plasma_energy_of_free_electrons_eV": 2.63, "least_unscreened_plasma_energy_over_polarisations_eV": 1.83, "polarisation_of_plasmon_and_onset": "across c", "lowest_plasmon_eV": 1.21, "interband_onset_eV": null, "width_of_clear_window_above_plasmon_eV": 0.02, "reflectance_percent": {"450 nm": 15, "550 nm": 11, "633 nm": 12, "650 nm": 13}, "permittivity_at_633_nm": {"ε1": 1.4, "ε2": 1.4}, "dip_in_reflectance": {"wavelength_nm": 550, "reflectance_percent": 11}, "interband_ε2": {"0.5 eV": 4.0, "0.75 eV": 0.66, "1 eV": 0.13, "1.25 eV": 3.3, "1.5 eV": 6.5, "2 eV": 1.2, "3 eV": 1.9, "5 eV": 4.9}, "colour_CIELAB": {"L*": 41, "a*": 5, "b*": -8, "C*": 9}, "sunlight_absorbed_by_an_opaque_piece_percent": 72, "daylight_through_a_10_nm_film_percent": 88, "width_of_hyperbolic_range_eV": 0.3, "absorption_of_a_small_sphere_in_water_um2_per_um3": {"400 to 700 nm": 9.1, "700 to 1350 nm": 18}, "mean_interband_ε2_from_800_to_2500_nm": 2.5}, "ground_state": {"method": "r²SCAN", "program": "dft", "energy_above_hull_meV_per_atom": 32, "magnetic_order": "none"}, "notes_on_the_results": {"notes": ["The free electrons' plasma energy is 2.63 eV (3.0 across c and 1.8 along c). The plasmon is given for light polarised across c, where the crystal conducts best. With the transitions between bands, the lowest plasmon lies at 1.21 eV, where that polarisation's ε₁ rises through zero and ε₂, with the free electrons' part, is 1.4. By axis, the lowest plasmons are: 1.21 eV across c and 0.79 eV along c.", "Up to 8 eV, the mean ε₂ of the transitions between bands has local peaks of 6.6 at 1.5 eV, 4.5 at 4.0 eV, 4.9 at 5.0 eV and 4.7 at 5.6 eV. For light polarised across c, the ε₂ of the transitions between bands is already over 1 at 0.3 eV, the lowest energy that is looked at, so no onset is given. But it falls under 1 higher up. Counting only energies below 5 eV, it stays there longest from 1.79 eV, and that stretch ends at 2.58 eV. It stays under 1 from the plasmon up to 1.23 eV, which is a clear window of 0.02 eV, less than the transitions are smeared by.", "At 633 nm, by axis, ε is 2.2 + 0.30i across c and −0.36 + 3.5i along c. Depending on the polarisation, it reflects 4% across c and 28% along c, a contrast of 24 points.", "Between 0.5 and 5 eV, a small sphere of it in water absorbs with its most prominent peak at 1.01 eV, where its cross-section for each volume is 74 μm² per μm³ and ε is −3.4 + 0.96i for the polarisation that absorbs most. The sphere's plasmon needs ε₁ near −3.5 and a small ε₂.", "From 0.82 eV to 1.12 eV the crystal is hyperbolic: ε₁ is negative for one polarisation and positive for another, and in both larger in size than ε₂. The loss matters least at 0.90 eV, where ε is −6.4 + 1.3i across c and 3.3 + 0.64i along c. Its lower end is set by the positive ε₁, and just beyond it ε is 0.66 + 0.93i along c. Its upper end is set by the negative ε₁, and just beyond it ε is −1.1 + 1.1i across c."]}, "run_times": {"this_property": ["r²SCAN single point with independent-particle optics (8 atoms, 432 k-points, 97 bands, k·p interpolation between the k-points): 37 s on 4 vCPUs (AMD EPYC)."]}}